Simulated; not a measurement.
{"formula": "CsIrF6", "space_group": "R-3", "property": "a calculation that gave no result", "of": {"calculation": "magnetocrystalline anisotropy", "settings": {"functional": "r2SCAN", "self-consistent": false}}, "method": {"name": "magnetocrystalline anisotropy, for the crystal as relaxed in r²SCAN", "program": "dft"}, "notes": ["The remaining notes are on the crystal's structure and ground state.", "The magnetic orders were compared without spin–orbit coupling, which is strong on Ir, and can change which is lowest.", "r²SCAN can choose the wrong magnetic order, or give one to a crystal that really has none."], "caution": "The crystal's structure or ground state is in some doubt; see the notes after the results.", "structure": {"cell": {"a": 7.862, "c": 7.915}, "sites": [["Cs", "3a", 0, 0, 0], ["Ir", "3b", 0, 0, 0.5], ["F", "18f", 0.0477, 0.2172, 0.636]], "relaxed_in": "r²SCAN", "starting_structure": "a calculated one, made by putting other elements into a structure from the Materials Project or the Crystallography Open Database and relaxing it with the learned potential PET-OMat"}, "ground_state": {"method": "r²SCAN", "program": "dft", "energy_above_hull_meV_per_atom": 0, "magnetic_order": "antiferromagnetic"}, "notes_on_the_results": {"notes": ["The anisotropy is not settled, since the spins' response to spin–orbit coupling could not be solved in second variation. Self-consistent runs, which don't need that response, weren't made.", "The remaining notes are on the crystal's structure and ground state.", "Without a U, the gap in r²SCAN of a compound with moments on an open d shell can be several times too narrow.", "By the formula's charges, its Ir has four 5d electrons, and in an octahedron spin–orbit coupling usually leaves such an ion with no moment (J = 0). So the real crystal may well have no moments on Ir, and no order of them. In our tests K₂OsBr₆ and Ba₂YIrO₆ kept their moments even with the coupling, though both are really non-magnetic (Warzanowski et al., doi:10.1103/PhysRevB.108.125120, 2023; and Hammerath et al., arXiv:1707.06027, 2017)."]}, "run_times": {"this_calculation": ["r²SCAN single point with force-theorem magnetic anisotropy, stopped by an error (16 atoms, 4×4×4 k-mesh, spin-polarised): 15 s on 16 vCPUs (Intel Xeon).", "r²SCAN single point (16 atoms, 4×4×4 k-mesh, spin-polarised): 23 s on 4 vCPUs (Intel Xeon).", "pymatgen, Ewald sums of magnetic dipoles: 1 s on 4 vCPUs (AMD EPYC).", "Together these used 5.6 vCPU-minutes."]}}